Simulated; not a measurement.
{"material": "amorphous Al₂Sr₂O₅ on SiGe", "family": "amorphous insulators on silicon, germanium and other cubic channels", "design": {"channel": "SiGe", "host": "Sr", "guest": "Al", "share": 0.5, "nitrogen": 0}, "what": "one periodic stack of amorphous Al₂Sr₂O₅ and SiGe(001), with two interfaces", "formula": "Al28Sr28Ge44O86Si44", "method": "A stack is periodic, with two abrupt interfaces on SiGe(001), and has no native oxide, interlayer, hydrogen or fixed charge. The insulator has just enough extra anions to take the electrons of the faces' cut bonds. The channel is an unstrained, ordered cell of eight atoms, and not a random alloy. The insulator was melted and quenched between the faces by the learned potential PET-MAD, with every mass set to 25 u, under restraints that keep the channel whole, its back bonds free of anions, the anions apart and the film unpolarised. Then r²SCAN relaxed it for up to about eight steps at one k-point, with the channel's inner planes held, and lined up the two sides by the potentials at their atoms. The insulator's edges are medians over 6 cells of the glass alone, which PET-MAD quenched and r²SCAN relaxed. They are from PBE0 with 1/ε∞ of exact exchange, in one snapshot of PET-MAD's zero-point and 300 K vibrations. The channel's edges are HSE06's at r²SCAN's lattice, with the valence edge raised as spin–orbit coupling raises r²SCAN's. The code is our DFT code, but for the channel's lattice and spin–orbit shift and the glass's ε∞, which are VASP's.", "check_against_measurements": {"summary": "This method failed its check, against internal photoemission from one group on 12 channels and photoemission from seven groups on silicon. Between channels, a change in the insulator's conduction edge over the channel's valence edge was 0.68 eV off (root mean square), where 0.5 was allowed and predicting no change gives 0.70. A change of insulator was 0.69 eV off for electrons, against 0.64, and 0.87 for holes, against 0.92. Without silica, both were about twice as far off as predicting no change. Against internal photoemission, the conduction edges of insulators other than silica lay 0.5 eV too low on silicon, on average, and 0.5 eV too high on germanium. Barriers for holes were 0.7 eV too high on average, and Al₂O₃'s and HfO₂'s on silicon 0.9 to 2.3 eV too high. Nine of the alloy channels weren't compared, SiGe among them. The channel's gap, which the barrier for electrons subtracts, is unchecked, as are the density, the permittivity and the bonds.", "properties": {}}, "caveats": ["The potential feels no long-range field, and it sets where the ions near the interface end up, and so the interface's dipole. Melting eight pairs again in r²SCAN moved their mean barriers by up to 0.7 eV, and the standard errors leave that out.", "A stack has a gap if r²SCAN gives it over 0.3 eV at its one k-point. The others are averaged in, and the mean is unsound if they are the majority.", "By our own rule, a cell is partly crystallised if its cations' strongest Bragg peak is over half a perfect crystal's. Glassy ones have 0.15 to 0.4 of it, and some lie between.", "The hybrid's gaps of these glasses can miss those of real films by about 2 eV either way. Silica's is 9.9 eV against a measured 8.9 (Afanas'ev and Stesmans, 2000)."], "this_stack": {"electron_barrier_ev": 2.013, "hole_barrier_ev": 3.253, "r2scan_gap_at_one_k_point_ev": 0.039}, "mean_of_all_stacks": {"electron_barrier_ev": 2.245, "hole_barrier_ev": 3.019, "percent_with_a_gap": 80.0}, "partly_crystallised": false, "strongest_bragg_peak_of_the_cations": 0.168, "mean_atom_of_the_channel_faces": {"bonds_to_insulator_anions": 2.0, "bonds_to_insulator_cations": 0.062, "bonds_along_the_face": 0.0, "share_with_under_four_bonds": 0.062}, "largest_force_left_ev_angstrom": 0.156, "quench_ps": 13.8, "structure_from_learned_potential": {"lattice_angstrom": [[11.106, 0.0, 0.0], [0.0, 11.106, 0.0], [0.0, 0.0, 34.086]], "sites_fractional": [["Si", 0.9771, 0.9808, 0.4079], ["Ge", 0.2649, 0.2742, 0.4018], ["Si", 0.0126, 0.5111, 0.4073], ["Ge", 0.2304, 0.7187, 0.4076], ["Si", 0.5085, 0.0266, 0.412], ["Ge", 0.7332, 0.239, 0.4133], ["Si", 0.4836, 0.4737, 0.4032], ["Ge", 0.7667, 0.7657, 0.4133], ["Si", 0.1154, 0.3794, 0.3637], ["Ge", 0.3798, 0.1231, 0.365], ["Si", 0.1165, 0.8693, 0.3683], ["Ge", 0.3765, 0.6174, 0.365], ["Si", 0.6235, 0.3641, 0.3651], ["Ge", 0.8713, 0.1256, 0.368], ["Si", 0.6141, 0.8754, 0.3726], ["Ge", 0.8756, 0.6257, 0.3681], ["Si", 0.9985, 0.2454, 0.3262], ["Ge", 0.2435, 0.9968, 0.3274], ["Si", 0.0001, 0.7473, 0.3261], ["Ge", 0.2447, 0.5001, 0.3242], ["Si", 0.5015, 0.2467, 0.3242], ["Ge", 0.742, 0.9967, 0.3281], ["Si", 0.5025, 0.7501, 0.3279], ["Ge", 0.7458, 0.4999, 0.3272], ["Si", 0.1223, 0.125, 0.2851], ["Ge", 0.3778, 0.375, 0.2851], ["Si", 0.1223, 0.625, 0.2851], ["Ge", 0.3778, 0.875, 0.2851], ["Si", 0.6223, 0.125, 0.2851], ["Ge", 0.8778, 0.375, 0.2851], ["Si", 0.6223, 0.625, 0.2851], ["Ge", 0.8778, 0.875, 0.2851], ["Si", 0.0027, 0.0, 0.2444], ["Ge", 0.2472, 0.25, 0.2444], ["Si", 0.0027, 0.5, 0.2444], ["Ge", 0.2472, 0.75, 0.2444], ["Si", 0.5027, 0.0, 0.2444], ["Ge", 0.7472, 0.25, 0.2444], ["Si", 0.5027, 0.5, 0.2444], ["Ge", 0.7472, 0.75, 0.2444], ["Si", 0.1223, 0.375, 0.2036], ["Ge", 0.3778, 0.125, 0.2036], ["Si", 0.1223, 0.875, 0.2036], ["Ge", 0.3778, 0.625, 0.2036], ["Si", 0.6223, 0.375, 0.2036], ["Ge", 0.8778, 0.125, 0.2036], ["Si", 0.6223, 0.875, 0.2036], ["Ge", 0.8778, 0.625, 0.2036], ["Si", 0.0027, 0.25, 0.1629], ["Ge", 0.2472, 0.0, 0.1629], ["Si", 0.0027, 0.75, 0.1629], ["Ge", 0.2472, 0.5, 0.1629], ["Si", 0.5027, 0.25, 0.1629], ["Ge", 0.7472, 0.0, 0.1629], ["Si", 0.5027, 0.75, 0.1629], ["Ge", 0.7472, 0.5, 0.1629], ["Si", 0.1223, 0.125, 0.1222], ["Ge", 0.3778, 0.375, 0.1222], ["Si", 0.1223, 0.625, 0.1222], ["Ge", 0.3778, 0.875, 0.1222], ["Si", 0.6223, 0.125, 0.1222], ["Ge", 0.8778, 0.375, 0.1222], ["Si", 0.6223, 0.625, 0.1222], ["Ge", 0.8778, 0.875, 0.1222], ["Si", 0.0006, 0.0026, 0.078], ["Ge", 0.2418, 0.2543, 0.0821], ["Si", 0.0001, 0.5065, 0.0826], ["Ge", 0.2443, 0.7521, 0.0813], ["Si", 0.5041, 0.0041, 0.0811], ["Ge", 0.7498, 0.2501, 0.0798], ["Si", 0.5045, 0.5023, 0.0803], ["Ge", 0.7498, 0.7481, 0.0792], ["Si", 0.1265, 0.3921, 0.0431], ["Ge", 0.363, 0.1232, 0.0418], ["Si", 0.1127, 0.8644, 0.0376], ["Ge", 0.3873, 0.6391, 0.0412], ["Si", 0.6233, 0.3766, 0.0388], ["Ge", 0.8894, 0.1405, 0.0348], ["Si", 0.6278, 0.8842, 0.0402], ["Ge", 0.8873, 0.6262, 0.0378], ["Si", 0.0086, 0.296, 0.9973], ["Ge", 0.258, 0.9743, 0.0019], ["Si", 0.0212, 0.7272, 0.9927], ["Ge", 0.2453, 0.527, 0.0022], ["Si", 0.5272, 0.2664, 0.9892], ["Ge", 0.7232, 0.0355, 0.999], ["Si", 0.4893, 0.7828, 0.0005], ["Ge", 0.7708, 0.4851, 0.9979], ["O", 0.4788, 0.7568, 0.8337], ["Sr", 0.0081, 0.244, 0.4677], ["O", 0.3307, 0.2117, 0.9082], ["Sr", 0.9482, 0.5205, 0.9211], ["Al", 0.2589, 0.2144, 0.9536], ["O", 0.7598, 0.717, 0.4618], ["O", 0.1243, 0.5827, 0.8925], ["Al", 0.1059, 0.7318, 0.5576], ["O", 0.2258, 0.799, 0.9279], ["O", 0.9583, 0.6277, 0.7154], ["O", 0.6245, 0.8783, 0.7719], ["O", 0.6681, 0.9054, 0.8662], ["Al", 0.7064, 0.3444, 0.7095], ["O", 0.5532, 0.3267, 0.7227], ["O", 0.1833, 0.597, 0.545], ["Al", 0.7997, 0.219, 0.5457], ["Al", 0.162, 0.8755, 0.639], ["Sr", 0.361, 0.6036, 0.5005], ["Sr", 0.5364, 0.501, 0.7787], ["O", 0.5429, 0.8368, 0.6947], ["O", 0.1198, 0.6027, 0.42], ["Al", 0.5751, 0.3845, 0.5424], ["Al", 0.4605, 0.2352, 0.7528], ["O", 0.4232, 0.6785, 0.6531], ["O", 0.7, 0.3139, 0.5202], ["O", 0.2308, 0.7114, 0.8221], ["Sr", 0.5519, 0.1215, 0.9148], ["O", 0.3836, 0.3766, 0.4203], ["Sr", 0.7032, 0.7365, 0.8174], ["Al", 0.8351, 0.6327, 0.5932], ["Sr", 0.8422, 0.8289, 0.5212], ["Al", 0.7265, 0.3863, 0.6132], ["O", 0.7179, 0.0726, 0.8041], ["Sr", 0.1472, 0.6003, 0.7586], ["O", 0.832, 0.6708, 0.643], ["O", 0.4392, 0.313, 0.5419], ["O", 0.9563, 0.6822, 0.566], ["Sr", 0.7541, 0.7838, 0.9284], ["O", 0.9095, 0.9918, 0.8633], ["O", 0.4243, 0.0014, 0.4487], ["O", 0.1353, 0.3578, 0.7975], ["Al", 0.7042, 0.0689, 0.5955], ["Sr", 0.0631, 0.0558, 0.5643], ["Sr", 0.3166, 0.8736, 0.7868], ["Al", 0.5119, 0.8931, 0.8566], ["Sr", 0.8847, 0.0568, 0.7534], ["Al", 0.6664, 0.8208, 0.7268], ["O", 0.4681, 0.007, 0.8242], ["O", 0.7316, 0.1656, 0.8788], ["O", 0.0794, 0.1968, 0.8673], ["O", 0.3838, 0.8785, 0.9826], ["Al", 0.1623, 0.3073, 0.7482], ["O", 0.7337, 0.5534, 0.9526], ["Al", 0.7581, 0.0325, 0.8529], ["Al", 0.2274, 0.6328, 0.9254], ["O", 0.2524, 0.1032, 0.532], ["Al", 0.1194, 0.4153, 0.6638], ["O", 0.7384, 0.2346, 0.5959], ["O", 0.709, 0.697, 0.5695], ["O", 0.4994, 0.2876, 0.7999], ["O", 0.3321, 0.7184, 0.7377], ["O", 0.5515, 0.0493, 0.6089], ["O", 0.4002, 0.5092, 0.8344], ["O", 0.3019, 0.2292, 0.7446], ["Sr", 0.6289, 0.615, 0.6654], ["Al", 0.8501, 0.5421, 0.8359], ["Sr", 0.9047, 0.1495, 0.9214], ["O", 0.7016, 0.4076, 0.6626], ["O", 0.5969, 0.4628, 0.5898], ["O", 0.3051, 0.5121, 0.9539], ["O", 0.0807, 0.5624, 0.6452], ["O", 0.1952, 0.7828, 0.599], ["Sr", 0.057, 0.7648, 0.8616], ["O", 0.0145, 0.8273, 0.658], ["Al", 0.8394, 0.5818, 0.7458], ["O", 0.1038, 0.2676, 0.9611], ["O", 0.8367, 0.4739, 0.5905], ["Sr", 0.2162, 0.9492, 0.4801], ["Sr", 0.2955, 0.5734, 0.6094], ["O", 0.6962, 0.5146, 0.8271], ["Al", 0.8883, 0.9338, 0.6657], ["O", 0.8945, 0.3709, 0.9765], ["O", 0.2824, 0.8802, 0.6744], ["O", 0.8732, 0.8867, 0.4211], ["Sr", 0.0402, 0.4329, 0.5763], ["Sr", 0.7324, 0.4969, 0.4706], ["Al", 0.9747, 0.6644, 0.6659], ["O", 0.0712, 0.8616, 0.5286], ["O", 0.5529, 0.3221, 0.9471], ["O", 0.0383, 0.0368, 0.4459], ["O", 0.3772, 0.2363, 0.9929], ["O", 0.1344, 0.9732, 0.8261], ["O", 0.2144, 0.2301, 0.4479], ["Al", 0.0221, 0.0745, 0.838], ["Sr", 0.3211, 0.3182, 0.8413], ["O", 0.1657, 0.426, 0.7139], ["Sr", 0.2017, 0.099, 0.6884], ["O", 0.8556, 0.6588, 0.8717], ["O", 0.5242, 0.7375, 0.9556], ["O", 0.4472, 0.6839, 0.5645], ["O", 0.9513, 0.7605, 0.9534], ["Al", 0.3583, 0.6535, 0.8464], ["O", 0.7872, 0.9054, 0.7063], ["O", 0.547, 0.5437, 0.4376], ["O", 0.9031, 0.614, 0.7929], ["O", 0.9964, 0.3169, 0.656], ["O", 0.7557, 0.0008, 0.9495], ["O", 0.5716, 0.526, 0.518], ["O", 0.1252, 0.6249, 0.9788], ["O", 0.7907, 0.9893, 0.6297], ["O", 0.2218, 0.3634, 0.6262], ["O", 0.2822, 0.7544, 0.454], ["O", 0.7037, 0.6695, 0.7371], ["Al", 0.0235, 0.3034, 0.83], ["O", 0.9213, 0.4069, 0.8501], ["O", 0.2196, 0.0591, 0.9599], ["O", 0.6114, 0.1261, 0.422], ["Sr", 0.4243, 0.8576, 0.6051], ["O", 0.0504, 0.2099, 0.73], ["O", 0.3746, 0.6646, 0.899], ["O", 0.1823, 0.0264, 0.6223], ["O", 0.7748, 0.0577, 0.5483], ["Al", 0.9456, 0.2136, 0.6894], ["Sr", 0.2411, 0.0163, 0.8898], ["Sr", 0.5252, 0.5199, 0.9231], ["O", 0.5869, 0.1296, 0.9886], ["O", 0.9749, 0.0567, 0.682], ["Al", 0.5774, 0.0215, 0.7862], ["Al", 0.5826, 0.6089, 0.5617], ["Sr", 0.6182, 0.0569, 0.6806], ["Sr", 0.3963, 0.1966, 0.4863], ["Sr", 0.3412, 0.1953, 0.5902], ["O", 0.7736, 0.437, 0.745], ["O", 0.7922, 0.2078, 0.7065], ["O", 0.5143, 0.0874, 0.7446], ["O", 0.9531, 0.2464, 0.5373], ["Al", 0.3868, 0.8025, 0.9298], ["O", 0.9457, 0.4428, 0.4423], ["Al", 0.389, 0.7713, 0.6934], ["O", 0.4388, 0.9227, 0.901], ["O", 0.945, 0.1804, 0.8078], ["Sr", 0.7235, 0.2946, 0.8184]]}, "structure_after_r2scan": {"lattice_angstrom": [[11.106, 0.0, 0.0], [0.0, 11.106, 0.0], [0.0, 0.0, 34.086]], "sites_fractional": [["Si", 0.9785, 0.9794, 0.4088], ["Ge", 0.2665, 0.2722, 0.4032], ["Si", 0.0152, 0.5101, 0.4074], ["Ge", 0.2324, 0.7159, 0.4082], ["Si", 0.5107, 0.0235, 0.4112], ["Ge", 0.7326, 0.236, 0.4159], ["Si", 0.4842, 0.4719, 0.4037], ["Ge", 0.7695, 0.7653, 0.4132], ["Si", 0.1173, 0.3759, 0.3643], ["Ge", 0.3809, 0.1238, 0.365], ["Si", 0.1193, 0.869, 0.3688], ["Ge", 0.3778, 0.6169, 0.3648], ["Si", 0.6255, 0.3618, 0.3657], ["Ge", 0.8712, 0.1256, 0.3683], ["Si", 0.6171, 0.8735, 0.3724], ["Ge", 0.8763, 0.6244, 0.3678], ["Si", 0.9982, 0.2448, 0.3262], ["Ge", 0.2443, 0.9971, 0.3273], ["Si", 0.0009, 0.7477, 0.3265], ["Ge", 0.2447, 0.4988, 0.3245], ["Si", 0.5022, 0.2481, 0.3244], ["Ge", 0.7434, 0.9962, 0.3281], ["Si", 0.5029, 0.7502, 0.3276], ["Ge", 0.7451, 0.4983, 0.327], ["Si", 0.1223, 0.125, 0.2851], ["Ge", 0.3778, 0.375, 0.2851], ["Si", 0.1223, 0.625, 0.2851], ["Ge", 0.3778, 0.875, 0.2851], ["Si", 0.6223, 0.125, 0.2851], ["Ge", 0.8778, 0.375, 0.2851], ["Si", 0.6223, 0.625, 0.2851], ["Ge", 0.8778, 0.875, 0.2851], ["Si", 0.0027, 0.0, 0.2444], ["Ge", 0.2472, 0.25, 0.2444], ["Si", 0.0027, 0.5, 0.2444], ["Ge", 0.2472, 0.75, 0.2444], ["Si", 0.5027, 0.0, 0.2444], ["Ge", 0.7472, 0.25, 0.2444], ["Si", 0.5027, 0.5, 0.2444], ["Ge", 0.7472, 0.75, 0.2444], ["Si", 0.1223, 0.375, 0.2036], ["Ge", 0.3778, 0.125, 0.2036], ["Si", 0.1223, 0.875, 0.2036], ["Ge", 0.3778, 0.625, 0.2036], ["Si", 0.6223, 0.375, 0.2036], ["Ge", 0.8778, 0.125, 0.2036], ["Si", 0.6223, 0.875, 0.2036], ["Ge", 0.8778, 0.625, 0.2036], ["Si", 0.0027, 0.25, 0.1629], ["Ge", 0.2472, 0.0, 0.1629], ["Si", 0.0027, 0.75, 0.1629], ["Ge", 0.2472, 0.5, 0.1629], ["Si", 0.5027, 0.25, 0.1629], ["Ge", 0.7472, 0.0, 0.1629], ["Si", 0.5027, 0.75, 0.1629], ["Ge", 0.7472, 0.5, 0.1629], ["Si", 0.1223, 0.125, 0.1222], ["Ge", 0.3778, 0.375, 0.1222], ["Si", 0.1223, 0.625, 0.1222], ["Ge", 0.3778, 0.875, 0.1222], ["Si", 0.6223, 0.125, 0.1222], ["Ge", 0.8778, 0.375, 0.1222], ["Si", 0.6223, 0.625, 0.1222], ["Ge", 0.8778, 0.875, 0.1222], ["Si", 0.0003, 0.0019, 0.0782], ["Ge", 0.2463, 0.25, 0.0825], ["Si", 0.0021, 0.5031, 0.0828], ["Ge", 0.2447, 0.7523, 0.0815], ["Si", 0.5069, 0.997, 0.0835], ["Ge", 0.7489, 0.2508, 0.0794], ["Si", 0.5039, 0.5021, 0.0805], ["Ge", 0.7512, 0.7467, 0.0802], ["Si", 0.129, 0.3856, 0.0432], ["Ge", 0.3795, 0.1221, 0.0462], ["Si", 0.1179, 0.8688, 0.0378], ["Ge", 0.3855, 0.6372, 0.0411], ["Si", 0.6176, 0.3736, 0.0386], ["Ge", 0.887, 0.1385, 0.0342], ["Si", 0.6296, 0.8808, 0.0408], ["Ge", 0.8853, 0.6232, 0.0395], ["Si", 0.0066, 0.294, 0.9973], ["Ge", 0.2697, 0.9835, 0.0052], ["Si", 0.0185, 0.7271, 0.9959], ["Ge", 0.2419, 0.5255, 0.002], ["Si", 0.5175, 0.2667, 0.9882], ["Ge", 0.7158, 0.0366, 0.9989], ["Si", 0.4883, 0.7832, 0.0014], ["Ge", 0.767, 0.4836, 0.9988], ["O", 0.4808, 0.7476, 0.8333], ["Sr", 0.0109, 0.2441, 0.4666], ["O", 0.3263, 0.2011, 0.9058], ["Sr", 0.9468, 0.525, 0.923], ["Al", 0.2569, 0.2162, 0.9517], ["O", 0.7629, 0.7131, 0.4614], ["O", 0.1174, 0.5938, 0.8928], ["Al", 0.1206, 0.7203, 0.5561], ["O", 0.2327, 0.7969, 0.9338], ["O", 0.9715, 0.6224, 0.7164], ["O", 0.6331, 0.8663, 0.7702], ["O", 0.6673, 0.8966, 0.8655], ["Al", 0.7186, 0.337, 0.7091], ["O", 0.5653, 0.3234, 0.7234], ["O", 0.1968, 0.5841, 0.544], ["Al", 0.8157, 0.2089, 0.5455], ["Al", 0.1746, 0.8647, 0.6377], ["Sr", 0.3779, 0.5945, 0.4979], ["Sr", 0.5384, 0.4905, 0.7778], ["O", 0.5569, 0.8259, 0.6931], ["O", 0.1201, 0.6034, 0.4206], ["Al", 0.5908, 0.3741, 0.5415], ["Al", 0.4715, 0.226, 0.7513], ["O", 0.4351, 0.6695, 0.6512], ["O", 0.7164, 0.3038, 0.5203], ["O", 0.2382, 0.6933, 0.8178], ["Sr", 0.5508, 0.1175, 0.9144], ["O", 0.3828, 0.3767, 0.4209], ["Sr", 0.7021, 0.724, 0.8168], ["Al", 0.8509, 0.6225, 0.5929], ["Sr", 0.8584, 0.8201, 0.5191], ["Al", 0.7418, 0.376, 0.6127], ["O", 0.7235, 0.0602, 0.8026], ["Sr", 0.1667, 0.5908, 0.7526], ["O", 0.8475, 0.66, 0.6429], ["O", 0.4542, 0.304, 0.5411], ["O", 0.9714, 0.6721, 0.5657], ["Sr", 0.7551, 0.7829, 0.9273], ["O", 0.9071, 0.9799, 0.8633], ["O", 0.427, 0.993, 0.4478], ["O", 0.1435, 0.3403, 0.7984], ["Al", 0.7189, 0.0582, 0.5946], ["Sr", 0.0807, 0.0463, 0.561], ["Sr", 0.3217, 0.8632, 0.7842], ["Al", 0.5116, 0.8864, 0.8551], ["Sr", 0.8937, 0.0437, 0.7521], ["Al", 0.6787, 0.808, 0.7255], ["O", 0.4725, 0.9955, 0.8207], ["O", 0.7294, 0.1571, 0.8769], ["O", 0.0774, 0.1808, 0.8681], ["O", 0.3903, 0.8847, 0.9846], ["Al", 0.1706, 0.2922, 0.7488], ["O", 0.7299, 0.5521, 0.9538], ["Al", 0.7575, 0.0229, 0.8517], ["Al", 0.2254, 0.6375, 0.9248], ["O", 0.2738, 0.088, 0.5318], ["Al", 0.1337, 0.4037, 0.6635], ["O", 0.7545, 0.2235, 0.5961], ["O", 0.723, 0.6857, 0.5702], ["O", 0.509, 0.2776, 0.7987], ["O", 0.3484, 0.7083, 0.7355], ["O", 0.5646, 0.0411, 0.6077], ["O", 0.4105, 0.4968, 0.8382], ["O", 0.3123, 0.2181, 0.7454], ["Sr", 0.6405, 0.6068, 0.6624], ["Al", 0.851, 0.5291, 0.8358], ["Sr", 0.8992, 0.1498, 0.9196], ["O", 0.7148, 0.3989, 0.6621], ["O", 0.6128, 0.452, 0.5892], ["O", 0.2992, 0.5166, 0.9534], ["O", 0.097, 0.5526, 0.6471], ["O", 0.2091, 0.7705, 0.598], ["Sr", 0.0481, 0.743, 0.8483], ["O", 0.0287, 0.8167, 0.6581], ["Al", 0.851, 0.5732, 0.7459], ["O", 0.097, 0.264, 0.9601], ["O", 0.8539, 0.4636, 0.5912], ["Sr", 0.223, 0.9429, 0.4774], ["Sr", 0.3105, 0.5605, 0.6074], ["O", 0.6994, 0.5012, 0.8253], ["Al", 0.901, 0.922, 0.6648], ["O", 0.8932, 0.3732, 0.9783], ["O", 0.2956, 0.8727, 0.6728], ["O", 0.8745, 0.8859, 0.4224], ["Sr", 0.0554, 0.4217, 0.5742], ["Sr", 0.7374, 0.494, 0.4677], ["Al", 0.9886, 0.6549, 0.666], ["O", 0.0851, 0.8499, 0.5273], ["O", 0.5638, 0.3183, 0.9466], ["O", 0.0383, 0.0347, 0.4474], ["O", 0.3688, 0.2647, 0.986], ["O", 0.1316, 0.9551, 0.8264], ["O", 0.2193, 0.2259, 0.4496], ["Al", 0.0213, 0.06, 0.838], ["Sr", 0.3315, 0.3001, 0.8389], ["O", 0.1789, 0.4097, 0.714], ["Sr", 0.2071, 0.1026, 0.683], ["O", 0.8499, 0.646, 0.8719], ["O", 0.5222, 0.7347, 0.9566], ["O", 0.461, 0.6717, 0.5632], ["O", 0.9448, 0.7597, 0.9573], ["Al", 0.3622, 0.6426, 0.8454], ["O", 0.8007, 0.8921, 0.7058], ["O", 0.5433, 0.5413, 0.4392], ["O", 0.9087, 0.6095, 0.7944], ["O", 0.0119, 0.3039, 0.657], ["O", 0.7484, 0.0019, 0.9496], ["O", 0.5874, 0.5155, 0.5175], ["O", 0.1176, 0.6217, 0.982], ["O", 0.8004, 0.9757, 0.6295], ["O", 0.2366, 0.35, 0.6268], ["O", 0.2886, 0.7468, 0.4544], ["O", 0.714, 0.6572, 0.7368], ["Al", 0.028, 0.2894, 0.8301], ["O", 0.9259, 0.3951, 0.8496], ["O", 0.2248, 0.0613, 0.9625], ["O", 0.6103, 0.124, 0.4245], ["Sr", 0.4339, 0.847, 0.6014], ["O", 0.0574, 0.1973, 0.7308], ["O", 0.3715, 0.6646, 0.898], ["O", 0.1885, 0.0148, 0.6205], ["O", 0.7913, 0.0479, 0.548], ["Al", 0.9538, 0.203, 0.6896], ["Sr", 0.2314, 0.0031, 0.893], ["Sr", 0.5212, 0.5114, 0.9203], ["O", 0.5764, 0.127, 0.9895], ["O", 0.9831, 0.0468, 0.6816], ["Al", 0.5846, 0.0096, 0.7836], ["Al", 0.5973, 0.5985, 0.5608], ["Sr", 0.6313, 0.0413, 0.6784], ["Sr", 0.4071, 0.1881, 0.4851], ["Sr", 0.3619, 0.1834, 0.5886], ["O", 0.7912, 0.426, 0.7447], ["O", 0.8007, 0.1982, 0.7067], ["O", 0.5272, 0.0797, 0.7422], ["O", 0.969, 0.2382, 0.5373], ["Al", 0.391, 0.7993, 0.9297], ["O", 0.9497, 0.4436, 0.4432], ["Al", 0.4028, 0.7639, 0.6909], ["O", 0.4372, 0.9181, 0.8993], ["O", 0.9486, 0.1677, 0.8076], ["Sr", 0.732, 0.2824, 0.814]]}, "definitions": "The barrier for holes is the channel's valence edge less the insulator's, and that for electrons is the insulator's conduction edge less the channel's. By our own rule, the glass's valence edge passes over one filled level for every 20 anions, which in oxides usually puts it 0.2 to 0.7 eV under the highest, and with nitrogen can put it further. Its conduction edge passes over up to as many empty levels that are spread over fewer than ten atoms.", "run_times": ["r²SCAN and HSE06 on the channel's crystal in our DFT code (8 atoms): 40 s on 16 vCPUs (AMD EPYC).", "melt, quench and vibrations of the glass with PET-MAD, 6 runs (108 atoms): 1,453 to 2,055 s each on 4 vCPUs (AMD EPYC).", "r²SCAN relaxation of the glass in our DFT code, 6 runs (108 atoms): 130 to 742 s each on 16 vCPUs (AMD EPYC).", "levels of the glass in our DFT code, once with HSE06 and twice with dielectric-dependent PBE0, 6 runs (108 atoms): 203 to 327 s each on 16 vCPUs (AMD EPYC).", "melt and quench of the insulator on the channel with PET-MAD, 10 runs (230 atoms): 912 to 2,206 s each on 16 vCPUs (AMD EPYC).", "r²SCAN relaxation of the stack in our DFT code, 10 runs (230 atoms): 194 to 868 s each on 16 vCPUs (AMD EPYC, Intel Xeon)."]}